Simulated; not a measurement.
{"title": "First ligand exchange, on β-Si₃N₄(0001) with 6.0 NH₂ and 6.0 NH per nm²: Sn(iPr)(NMe₂)₃ binds at N–H and loses NMe₂ as HNMe₂", "sort": "first ligand exchange", "process": "Steps of this sort occur in a precursor's half-cycle of atomic layer deposition. These molecules and this surface are one of many combinations that were calculated for comparison, and need not be a working process.", "equation": "N–H* + Sn(iPr)(NMe₂)₃ → N–Sn(iPr)(NMe₂)₂* + HNMe₂", "notation": "A star marks what is bound to the surface. iPr is isopropyl and NMe₂ is dimethylamido.", "surface": "β-Si₃N₄(0001) with 6.0 NH₂ and 6.0 NH per nm²", "molecules": ["Sn(iPr)(NMe₂)₃, tris(dimethylamido)(isopropyl)tin", "HNMe₂, dimethylamine"], "series": [{"series": "on several surfaces: Sn(iPr)(NMe₂)₃ binds at X–H and loses NMe₂ as HNMe₂", "what_changes": "the surface", "here": "β-Si₃N₄(0001) with 6.0 NH₂ and 6.0 NH per nm²"}, {"series": "on β-Si₃N₄(0001) with 6.0 NH₂ and 6.0 NH per nm²: a precursor of Sn binds at N–H and loses NMe₂ as HNMe₂", "what_changes": "the rest of the precursor", "here": "Sn(iPr)(NMe₂)₃"}], "method": {"slab": "The slab was cut from the bulk crystal, with five atomic planes. Its lowest layers are held at the bulk's places, and their cut bonds are capped with H. Its top was annealed with the learned potential PET-MAD-S 1.6, and r²SCAN+rVV10 then chose among several forms. The cell has r²SCAN+rVV10's own lattice constants. The crystal's own narrow channels run straight through the slab, to its held back. For this record DFT relaxed all but the 60 held atoms of the slab's 159 (Si₄₅N₆₉H₄₅), in a periodic cell of 13.16 by 13.16 Å at 120° (1.50 nm²) that is 30 Å high. Any DFT that went into making the slab beforehand, as for its lattice constants, was done in our DFT code, another plane-wave PAW code.", "dft": "Plane-wave PAW DFT in VASP 6.6.1, with a cutoff of 500 eV, the Γ point alone, Gaussian smearing of 0.01 eV and a dipole correction. Each gas is one molecule in a box, at the same cutoff. The PAW datasets are VASP's C_GW_new, H_GW, N_GW_new, Si and Sn_d, whose projectors are applied in real space on slabs. Structures were converged on r²SCAN+rVV10's own forces, to 0.03 eV/Å unless a doubt says otherwise, by our optimiser, in which a learned potential only chooses the next point. Each energy is then a single point from a fresh start, with its total moment held at a whole number. Where a closed shell on a slab had orbitals that polarise easily, or a narrow gap, a start with opposed moments was tried too, and a triplet if that won, if the gap was narrow or, in r²SCAN+rVV10, if one atom had filled and empty levels close together. A molecule with a small gap was tried at other total moments. Other methods began from r²SCAN+rVV10's moments, and on a slab kept an open shell's total. The lowest state is given, and that search can miss a lower one. The values in HSE06-D3(BJ), rev-vdW-DF2 and RPBE are such single points on r²SCAN+rVV10's structures, and not those methods' own minima or saddles. RPBE has no dispersion term, so can put a state that dispersion binds, as it does a large adsorbed molecule, far too high. Short launches in RPBE start each run, seed its spins, and print the charges of r²SCAN+rVV10's orbitals, which they then hold still. Their energies and forces, of which VASP can warn, aren't used.", "search": "Paths were searched with the potential PET-MAD (PET-MAD-S 1.6, learned from r²SCAN without spin), with D3(BJ) added. From 18 choices of reacting atoms it relaxed 270 poses with the bonds half made, tried to climb from 34 of them to saddles, and drove the bonds from 20 other starts, and found 44 paths, repeats included. The choices were of these sorts: at an NH₂ bonded to one Si, with that group's own hydrogen; at an NH bonded to two Si, with that group's own hydrogen; at an NH₂ bonded to one Si, with the proton of a neighbour, an NH bonded to two Si; at an NH bonded to two Si, with the proton of a neighbour, an NH₂ bonded to one Si; at an NH bonded to two Si, with that group's own hydrogen, from a start that also touches an NH₂ bonded to one Si; at an NH₂ bonded to one Si, with that group's own hydrogen, from a start that also touches an NH bonded to two Si; at an NH₂ bonded to one Si, with that group's own hydrogen, from a start that also touches an NH₂ bonded to one Si. A second learned potential made 192 further searches for saddles and relaxed 200 poses of the adsorbed gas. The path that is given began as the second potential's proposal. 10 of the lowest paths were then tried in DFT. The record gives one that runs downhill from the gas if there is one, and otherwise the lowest, preferring those without side reactions. Each saddle has a negative curvature in DFT, and was followed down on both sides. A lower path, or another reaction altogether, may exist. Any barrier between the gas and the path's start wasn't searched for in DFT.", "clusters": "A value “on a cluster” is the slab's in HSE06-D3(BJ), plus the named method's less HSE06-D3(BJ)'s on C9H30N4SiSn, which is cut from each structure around the reacting atoms, with H on its 3 cut bonds. A gas is its own cluster. Those runs are PySCF's, all-electron and scalar-relativistic (X2C), with density fitting and no counterpoise correction. The functionals are in x2c-TZVPPall with added diffuse functions, and the VV10 and rVV10 terms are evaluated on densities that were converged without them. Whatever the cluster leaves out, such as most of a molecule's binding by dispersion, stays the hybrid's. As a test of the cut, the change from r²SCAN+rVV10 to HSE06-D3(BJ) in the barrier differs by 0.07 eV between cluster and slab, or 7% of that value. In six other cases, ωB97M-V's values on a cluster lay a mean 0.07 eV (6%) from its values on the whole slab in our DFT code, mostly binding more, and 0.19 eV (25%) for one adsorption.", "zero_point_terms": "They are harmonic, from the vibrations of 18 atoms at and around the reacting bonds, with all the others held. Each is for r²SCAN+rVV10's own states, and needn't suit a method whose value is between others. None is given for a value whose free molecule isn't wholly among those atoms. DFT's are from central differences of 0.03 Å, which soften the turning of an X–H, so that a free H₂'s or HF's reads up to about 200i cm⁻¹. "}, "known_errors": ["This sort of step missed our check against measurements. Against 4 measured apparent activation energies, of silanes with silica's OH and of water with Al–CH₃, with zero-point terms added, r²SCAN+rVV10 was off by 0.27 eV on average (31% of their mean size), and too low in 2. On the same structures the error was 0.26 eV (30%) in HSE06-D3(BJ), 0.28 eV (33%) in rev-vdW-DF2, 0.48 eV (56%) in RPBE. Of 5 differences over 0.3 eV between those cases, r²SCAN+rVV10 had the right sign in 3, and was off by 0.45 eV (55%) on average. One reference was measured in supercritical CO₂, and one is our slope through two measured rates. No barrier of a metal precursor, or on a nitride, was checked. As a rough test of energies, one molecule's ligand exchanges in r²SCAN+rVV10 released this share of a whole cycle's measured heat, which includes the film's condensation: 72% for Al₂O₃. These checks, and any counts of repeated searches, are from calculations in our DFT code, another code. On our DFT code's structures for 81 cases, VASP's barriers and energies differed from that code's by a mean 0.016 eV in r²SCAN+rVV10 (1.4% of their mean size), by 0.009 eV or less in HSE06-D3(BJ) and RPBE (under 1%), and by 0.031 eV in rev-vdW-DF2 (3%). In the 38 quickest of 64 cases that were repeated whole, r²SCAN+rVV10's values differed by a median 0.013 eV (1%). But three of those searches ended with another path or site, and had values up to fourfold, or 1.5 eV, apart.", "In 97 random steps of this kind, searched with one potential, a second search with twice the tries found a path more than 0.1 eV lower, or one with no barrier, in 16, where barriers averaged 0.9 eV. Three slower ones hadn't ended, and neither search can find a mechanism that wasn't among its routes.", "In our DFT code, a finer k-mesh moved barriers and reaction energies by under 0.01 eV on average (under 1%), and by 0.17 eV at most.", "Energies are electronic ones, extrapolated to no smearing, with no zero-point, thermal or entropy terms and no spin–orbit coupling. They hold for this slab and coverage, and the slab's size wasn't varied for this case."], "doubts": ["Some of these results are doubtful; see the notes after them."], "reacting_bonds": {"site_and_mechanism": "at an NH₂ bonded to one Si, with that group's own hydrogen", "bonds_to_form": ["H137–N181", "Sn160–N134"], "bonds_to_break": ["N134–H137"], "bonds_free_to_break_or_stay": ["Sn160–N181"]}, "outcome": "One saddle was found on the path.", "values": [{"quantity": "barrier", "definition": "The energy of the saddle less that of the adsorbed complex. The path itself starts 0.26 eV above the latter, and no barrier between those two was calculated.", "eV": {"r²SCAN+rVV10": 1.07, "HSE06-D3(BJ)": 1.12, "rev-vdW-DF2": 1.08, "RPBE": 1.66, "ωB97M-V on a cluster": 1.19}, "agreement": "The slab's 3 methods with dispersion span 0.05 eV, or 5% of r²SCAN+rVV10's value.", "zero_point_term_to_add_eV": {"r²SCAN+rVV10": -0.08}}, {"quantity": "saddle's energy from the gas", "definition": "The energy of the saddle less that of the reactants apart. It's negative where the saddle lies below the gas's level.", "eV": {"r²SCAN+rVV10": 0.13, "HSE06-D3(BJ)": 0.16, "rev-vdW-DF2": 0.25, "RPBE": 2.15, "ωB97M-V on a cluster": 0.25}, "agreement": "The slab's 3 methods with dispersion agree on the sign, and span 0.12 eV, or 92% of r²SCAN+rVV10's value. RPBE, without dispersion, has the same sign as r²SCAN+rVV10."}, {"quantity": "reverse barrier", "definition": "The energy of the saddle less that of the path's end.", "eV": {"r²SCAN+rVV10": 0.33, "HSE06-D3(BJ)": 0.33, "rev-vdW-DF2": 0.27, "RPBE": 0.14, "ωB97M-V on a cluster": 0.47}, "agreement": "The slab's 3 methods with dispersion span 0.06 eV, or 18% of r²SCAN+rVV10's value.", "zero_point_term_to_add_eV": {"r²SCAN+rVV10": -0.15}}, {"quantity": "largest rise", "definition": "Each method's own largest rise from one state to a later one, between the reactants and the products, among the states that it calculated. In r²SCAN+rVV10 it's from the adsorbed complex to the saddle.", "eV": {"r²SCAN+rVV10": 1.07, "HSE06-D3(BJ)": 1.12, "rev-vdW-DF2": 1.08, "RPBE": 2.15, "ωB97M-V on a cluster": 1.19}, "agreement": "The slab's 3 methods with dispersion span 0.05 eV, or 5% of r²SCAN+rVV10's value.", "zero_point_term_to_add_eV": {"r²SCAN+rVV10": -0.08}}, {"quantity": "adsorption energy", "definition": "The energy of the adsorbed complex less that of the reactants apart. It's negative where the gas binds, before it reacts. Only places near the reacting sites were searched.", "eV": {"r²SCAN+rVV10": -0.94, "HSE06-D3(BJ)": -0.97, "rev-vdW-DF2": -0.83, "RPBE": 0.5, "ωB97M-V on a cluster": -0.94}, "agreement": "The slab's 3 methods with dispersion agree on the sign, and span 0.14 eV, or 15% of r²SCAN+rVV10's value. RPBE, without dispersion, has the opposite sign to r²SCAN+rVV10."}, {"quantity": "reaction energy", "definition": "The energy of the products apart less that of the reactants apart. It's negative where the step releases energy. The surface after was relaxed from this path's end, and may not be in its lowest form.", "eV": {"r²SCAN+rVV10": -0.6, "HSE06-D3(BJ)": -0.75, "rev-vdW-DF2": -0.48, "RPBE": 0.43, "ωB97M-V on a cluster": -0.74}, "agreement": "The slab's 3 methods with dispersion agree on the sign, and span 0.27 eV, or 45% of r²SCAN+rVV10's value. RPBE, without dispersion, has the opposite sign to r²SCAN+rVV10."}, {"quantity": "reaction energy to the lowest product found", "definition": "The same equation's energy, to the lowest product of a separate search over sites and conformers, which a learned potential proposed and DFT relaxed. No path to that product was calculated. This case's series take this value. Its route or site, before it relaxed: at an NH₂ bonded to one Si, with that group's own hydrogen, from a start that also touches an NH bonded to two Si. In it N101 is bonded to H125, Si65 and Si89; N153 is bonded to H159, Si93 and Sn160; Sn160 is bonded to N153, N190, N181 and C162.", "eV": {"r²SCAN+rVV10": -0.71, "HSE06-D3(BJ)": -0.84, "rev-vdW-DF2": -0.6, "RPBE": 0.34}, "agreement": "The slab's 3 methods with dispersion agree on the sign, and span 0.24 eV, or 34% of r²SCAN+rVV10's value. RPBE, without dispersion, has the opposite sign to r²SCAN+rVV10."}, {"quantity": "reaction energy before anything leaves", "definition": "The energy of the path's end less that of the reactants apart.", "eV": {"r²SCAN+rVV10": -0.21, "HSE06-D3(BJ)": -0.18, "rev-vdW-DF2": -0.02, "RPBE": 2.01, "ωB97M-V on a cluster": -0.22}, "agreement": "The slab's 3 methods with dispersion agree on the sign, and span 0.19 eV, or 90% of r²SCAN+rVV10's value. RPBE, without dispersion, has the opposite sign to r²SCAN+rVV10."}, {"quantity": "desorption energy of what leaves", "definition": "The energy of the products apart less that of the path's end. It includes the surface's relaxation afterwards, and no barrier to it was searched for.", "eV": {"r²SCAN+rVV10": -0.39, "HSE06-D3(BJ)": -0.58, "rev-vdW-DF2": -0.46, "RPBE": -1.58, "ωB97M-V on a cluster": -0.52}, "agreement": "The slab's 3 methods with dispersion agree on the sign, and span 0.19 eV, or 49% of r²SCAN+rVV10's value. RPBE, without dispersion, has the same sign as r²SCAN+rVV10.", "zero_point_term_to_add_eV": {"r²SCAN+rVV10": -0.09}}], "rate_constants": {"about": "log₁₀ of rates in s⁻¹ over one saddle at one site, by harmonic transition-state theory. Each takes its method's energies, and r²SCAN+rVV10's quantum vibrations of the atoms that the zero-point terms cover, with those under 50 cm⁻¹ raised to that. The spread is that of the methods with dispersion. It isn't the whole error, since tunnelling, other paths, anharmonic motion and the other atoms' entropy are left out. None is given where a barrier is too low for the theory, or from a molecule that the method binds by under 3kT. They haven't been checked against measurements, and aren't rates of growth or etching.", "tables": [{"of": "From the adsorbed complex over the saddle. The molecule can desorb instead, so this doesn't rank gases by how readily they react.", "rates": [{"celsius": 100, "log10_per_second": {"r²SCAN+rVV10": -0.9, "HSE06-D3(BJ)": -1.7, "rev-vdW-DF2": -1.1, "RPBE": null, "ωB97M-V on a cluster": -2.6}, "spread_in_decades": 1.7}, {"celsius": 200, "log10_per_second": {"r²SCAN+rVV10": 1.9, "HSE06-D3(BJ)": 1.3, "rev-vdW-DF2": 1.8, "RPBE": null, "ωB97M-V on a cluster": 0.6}, "spread_in_decades": 1.3}, {"celsius": 300, "log10_per_second": {"r²SCAN+rVV10": 3.8, "HSE06-D3(BJ)": 3.3, "rev-vdW-DF2": 3.7, "RPBE": null, "ωB97M-V on a cluster": 2.7}, "spread_in_decades": 1.1}, {"celsius": 400, "log10_per_second": {"r²SCAN+rVV10": 5.1, "HSE06-D3(BJ)": 4.6, "rev-vdW-DF2": 5.0, "RPBE": null, "ωB97M-V on a cluster": 4.1}, "spread_in_decades": 1.0}]}]}, "notes": ["HSE06-D3(BJ)'s exact exchange is on VASP's coarser grid (PRECFOCK = Fast). "], "states": {"about": "All of these are r²SCAN+rVV10's, unless a key names another method. An atom's number is its place in the cell, and a bonded neighbour is any atom within about 1.3 times the sum of the covalent radii, which at a saddle can be a mere contact. Energies count from the surface before the step, with any arriving gas far away. An imaginary wavenumber is from DFT's curvature along a direction that the optimiser's model gave, so its size is roughly a lower limit. Stiff vibrations are the harmonic ones above 1300 cm⁻¹, of the atoms around the reacting bonds alone. A slab's gap and edges are those of the whole thin slab at its k-points, surface states and underside included, so they aren't the material's own. Where a molecule has no bound empty level, its LUMO is a state of its box. The dipole is the whole cell's, and is positive where its positive end is on top. Bader's charges are from VASP's smooth valence density, in basins that critic2 found, and in tests lay up to 0.23 e from those of our DFT code (about 6% of Si's, and 10% of H's). Bader's charges are left out where their basins were doubtful, and on a slab with covalent bonds between like atoms, where their signs can mislead. Hirshfeld's are on another scale, and are usually several times smaller. ", "in_order": [{"state": "the surface before the step", "is": "a minimum", "lengths_Å": {"N134–H137": 1.01}, "stiff_vibrations_per_cm": [1526, 3503, 3603], "bonded_neighbours_Å": {"N134": "H140 1.01, H137 1.01, Si86 1.73", "H137": "N134 1.01"}, "bader_charges_e": {"N134": -1.65, "H137": 0.42}, "hirshfeld_charges_e": {"N134": -0.29, "H137": 0.1}, "gap_eV": {"r²SCAN+rVV10": 3.7, "HSE06-D3(BJ)": 4.14}, "band_edges_from_the_vacuum_eV": {"r²SCAN+rVV10": {"highest_filled": -4.24, "lowest_empty": -0.54}, "HSE06-D3(BJ)": {"highest_filled": -4.86, "lowest_empty": -0.73}}, "dipole_e_Å": 0.76}, {"state": "the arriving gas", "is": "a molecule of SnC₉H₂₅N₃", "lengths_Å": {"Sn160–N181": 2.04}, "bonded_neighbours_Å": {"Sn160": "N172 2.03, N181 2.04, N190 2.05, C162 2.17", "N181": "C182 1.45, C180 1.45, Sn160 2.04"}, "hirshfeld_charges_e": {"Sn160": 0.61, "N181": -0.21}, "homo_lumo_gap_eV": {"r²SCAN+rVV10": 3.98, "HSE06-D3(BJ)": 4.62}}, {"state": "the adsorbed complex", "is": "a minimum off the path, the lowest that was found with the gas whole, which may lie at another site", "energy_eV": -0.94, "lengths_Å": {"Sn160–N181": 2.04, "N172–H155": 2.13, "N190–H140": 2.13}, "bonded_neighbours_Å": {"H140": "N134 1.02", "H155": "N152 1.02", "Sn160": "N190 2.04, N181 2.04, N172 2.04, C162 2.19", "N172": "C173 1.45, C171 1.45, Sn160 2.04", "N181": "C180 1.45, C182 1.45, Sn160 2.04", "N190": "C191 1.45, C189 1.45, Sn160 2.04"}, "bader_charges_e": {"H140": 0.47, "H155": 0.47, "Sn160": 1.91, "N172": -1.27, "N181": -1.27, "N190": -1.27, "sum over the atoms from the gas": 0.03}, "hirshfeld_charges_e": {"H140": 0.07, "H155": 0.07, "Sn160": 0.62, "N172": -0.18, "N181": -0.18, "N190": -0.18}, "gap_eV": {"r²SCAN+rVV10": 3.19, "HSE06-D3(BJ)": 3.6}, "dipole_e_Å": 1.21}, {"state": "the path's start", "is": "a minimum", "energy_eV": -0.68, "lengths_Å": {"H137–N181": 2.18, "Sn160–N134": 3.78, "N134–H137": 1.02, "Sn160–N181": 2.05}}, {"state": "the saddle", "is": "a saddle", "energy_eV": 0.13, "lengths_Å": {"H137–N181": 1.24, "Sn160–N134": 2.44, "N134–H137": 1.38, "Sn160–N181": 2.19}, "angles_deg": {"N134–H137–N181": 149, "Sn160–N181–H137": 78, "H137–N134–Sn160": 67, "N181–Sn160–N134": 66}, "imaginary_wavenumber_per_cm": 1073, "bonded_neighbours_Å": {"N134": "H140 1.02, Si86 1.73, Sn160 2.44", "H137": "N181 1.24", "Sn160": "N172 2.09, N190 2.11, N181 2.19, N134 2.44, C162 2.19", "N181": "H137 1.24, C182 1.46, C180 1.46, Sn160 2.19"}, "bader_charges_e": {"N134": -1.77, "H137": 0.48, "Sn160": 1.94, "N181": -1.25}, "hirshfeld_charges_e": {"N134": -0.34, "H137": 0.06, "Sn160": 0.63, "N181": -0.11}, "gap_eV": {"r²SCAN+rVV10": 3.26, "HSE06-D3(BJ)": 3.84}, "dipole_e_Å": 0.51}, {"state": "the path's end", "is": "a minimum", "energy_eV": -0.21, "lengths_Å": {"H137–N181": 1.02, "Sn160–N134": 2.17, "N134–H137": 2.29, "Sn160–N181": 2.33}, "bonded_neighbours_Å": {"N134": "H140 1.02, Si86 1.72, Sn160 2.17", "H137": "N181 1.02", "Sn160": "N172 2.10, N190 2.17, N134 2.17, N181 2.33, C162 2.20", "N181": "H137 1.02, C182 1.47, C180 1.48, Sn160 2.33"}, "bader_charges_e": {"N134": -1.79, "H137": 0.48, "Sn160": 1.98, "N181": -1.22}, "hirshfeld_charges_e": {"N134": -0.36, "H137": 0.1, "Sn160": 0.62, "N181": -0.08}, "gap_eV": {"r²SCAN+rVV10": 3.15, "HSE06-D3(BJ)": 3.7}, "dipole_e_Å": 0.52}, {"state": "the surface after the step", "is": "a minimum", "lengths_Å": {"Sn160–N134": 2.02}, "stiff_vibrations_per_cm": [2994, 3338], "bonded_neighbours_Å": {"N134": "H140 1.02, Si86 1.72, Sn160 2.02", "Sn160": "N134 2.02, N190 2.05, N172 2.07, C162 2.18"}, "bader_charges_e": {"N134": -1.78, "Sn160": 1.94}, "hirshfeld_charges_e": {"N134": -0.35, "Sn160": 0.63}, "gap_eV": {"r²SCAN+rVV10": 3.63, "HSE06-D3(BJ)": 4.1}, "band_edges_from_the_vacuum_eV": {"r²SCAN+rVV10": {"highest_filled": -4.32, "lowest_empty": -0.69}, "HSE06-D3(BJ)": {"highest_filled": -4.94, "lowest_empty": -0.84}}, "dipole_e_Å": 0.69}, {"state": "the leaving gas", "is": "a molecule of C₂H₇N", "lengths_Å": {"H137–N181": 1.01}, "bonded_neighbours_Å": {"H137": "N181 1.01", "N181": "H137 1.01, C182 1.45, C180 1.45"}, "bader_charges_e": {"H137": 0.4, "N181": -1.14}, "hirshfeld_charges_e": {"H137": 0.1, "N181": -0.17}, "homo_lumo_gap_eV": {"r²SCAN+rVV10": 5.13, "HSE06-D3(BJ)": 5.61}}]}, "structures": {"about": "Positions in Å of the reacting groups and the atoms that hold them, with the vacuum along +z. The slab is periodic in its plane, so two bonded atoms may be printed a cell apart. The minima and saddles are r²SCAN+rVV10's.", "the path's start": "Si86 1.53 9.81 13.02; N134 2.06 8.97 14.43; H137 1.81 9.46 15.30; H140 1.75 8.00 14.48; Sn160 3.03 9.18 18.08; C161 5.20 7.08 17.29; C162 3.69 7.32 17.16; C163 2.90 6.17 17.77; H164 5.53 7.05 18.33; H165 5.45 6.12 16.83; H166 5.78 7.84 16.77; H167 3.44 7.43 16.10; H168 3.08 6.07 18.85; H169 3.21 5.22 17.31; H170 1.82 6.27 17.63; C171 4.23 11.75 18.99; N172 4.18 10.87 17.84; C173 5.48 10.73 17.22; H174 4.92 11.42 19.78; H175 4.55 12.76 18.68; H176 3.24 11.85 19.45; H177 6.26 10.32 17.90; H178 5.41 10.08 16.35; H179 5.85 11.71 16.87; C180 0.83 11.21 17.63; N181 1.22 9.83 17.36; C182 0.09 8.93 17.43; H183 0.02 11.50 16.95; H184 1.68 11.88 17.46; H185 0.46 11.38 18.66; H186 -0.34 8.81 18.44; H187 0.38 7.93 17.07; H188 -0.71 9.29 16.78; C189 3.81 8.30 20.87; N190 2.71 8.77 20.07; C191 1.76 9.55 20.84; H192 3.45 7.65 21.69; H193 4.39 9.11 21.34; H194 4.50 7.70 20.27; H195 0.94 9.89 20.22; H196 1.34 8.94 21.65; H197 2.22 10.44 21.32", "the saddle": "Si86 1.52 9.80 13.09; N134 1.88 8.95 14.56; H137 0.77 8.97 15.38; H140 1.92 7.95 14.32; Sn160 2.44 9.04 16.93; C161 4.89 7.13 16.73; C162 3.37 7.07 16.77; C163 2.89 6.12 17.87; H164 5.32 7.59 17.62; H165 5.30 6.11 16.67; H166 5.26 7.67 15.85; H167 3.01 6.71 15.80; H168 3.21 6.44 18.86; H169 3.31 5.12 17.69; H170 1.80 6.03 17.90; C171 2.83 11.91 17.59; N172 3.46 10.86 16.79; C173 4.88 10.76 17.14; H174 2.93 11.75 18.68; H175 3.30 12.88 17.36; H176 1.77 11.98 17.36; H177 5.07 10.60 18.21; H178 5.35 9.95 16.58; H179 5.40 11.69 16.86; C180 -0.48 10.27 16.74; N181 0.29 9.04 16.53; C182 -0.33 7.82 17.04; H183 -1.54 10.09 16.53; H184 -0.14 11.03 16.03; H185 -0.39 10.66 17.75; H186 -0.22 7.73 18.13; H187 0.15 6.96 16.58; H188 -1.39 7.79 16.79; C189 3.34 8.98 19.80; N190 2.13 9.01 19.02; C191 1.06 9.58 19.80; H192 3.22 8.36 20.71; H193 3.67 9.98 20.16; H194 4.18 8.56 19.23; H195 0.10 9.49 19.28; H196 0.95 9.04 20.75; H197 1.20 10.65 20.05", "the path's end": "Si86 1.55 9.81 13.10; N134 2.03 8.97 14.53; H137 0.00 8.64 15.54; H140 1.90 7.97 14.34; Sn160 2.31 9.04 16.67; C161 4.73 7.04 16.78; C162 3.21 7.03 16.72; C163 2.60 6.11 17.77; H164 5.11 7.51 17.69; H165 5.11 6.00 16.78; H166 5.18 7.54 15.92; H167 2.93 6.66 15.73; H168 2.84 6.43 18.79; H169 3.01 5.09 17.65; H170 1.52 6.04 17.70; C171 2.89 11.87 17.50; N172 3.46 10.80 16.70; C173 4.87 10.62 17.04; H174 2.98 11.71 18.58; H175 3.40 12.82 17.26; H176 1.83 12.00 17.27; H177 5.05 10.46 18.11; H178 5.28 9.77 16.50; H179 5.45 11.51 16.74; C180 -0.62 10.26 16.59; N181 -0.01 8.92 16.52; C182 -0.69 7.88 17.31; H183 -1.71 10.20 16.47; H184 -0.23 10.88 15.77; H185 -0.39 10.74 17.53; H186 -0.26 7.85 18.32; H187 -0.53 6.91 16.84; H188 -1.76 8.07 17.37; C189 3.09 9.01 19.56; N190 1.87 9.09 18.79; C191 0.90 9.82 19.57; H192 2.94 8.43 20.49; H193 3.50 9.99 19.87; H194 3.88 8.50 19.00; H195 -0.11 9.75 19.16; H196 0.84 9.41 20.59; H197 1.13 10.90 19.69"}, "notes_on_the_results": {"doubts": ["The products apart lie below the path's end, so the surface or the molecule has rearranged, and the desorption energy is no plain binding energy."]}, "run_times": ["search for the step's paths with the learned potential PET-MAD and D3(BJ) (197 atoms): 11,112 s on 16 vCPUs (AMD EPYC).", "first guesses at the step's saddles with the learned potential PET-MAD and D3(BJ) (197 atoms): 1,054 s on 16 vCPUs (AMD EPYC).", "searches for saddles and their ends with a learned potential, and not DFT, 3 runs (197 atoms): 19 to 485 s each on one shared H100.", "relaxations with a learned potential, and not DFT, 2 runs (187 to 197 atoms): 56 to 76 s each on one shared H100.", "checks of the proposed structures with the learned potential PET-MAD and D3(BJ), 2 runs (197 atoms): 127 to 523 s each on 8 vCPUs (AMD EPYC).", "search for the lowest product with the learned potential PET-MAD and D3(BJ) (197 atoms): 783 s on 16 vCPUs (Intel Xeon).", "single points of a molecule or a capped cluster in HSE06-D3(BJ), ωB97M-V, r²SCAN+rVV10, in a triple-zeta basis, in PySCF, 2 runs (7 to 10 atoms): 20 to 40 s each on 8 vCPUs (AMD EPYC, Intel Xeon).", "single points of a molecule or a capped cluster in HSE06-D3(BJ), ωB97M-V, r²SCAN+rVV10, in a triple-zeta basis, in PySCF, 5 runs (35 to 45 atoms): 308 to 528 s each on 16 vCPUs (AMD EPYC)."]}